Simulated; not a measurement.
{"title": "CH₃F breaking its C–F bond, on bare monoclinic WO₃(001)", "sort": "an etchant's dissociation", "process": "chemical etching, by neutral molecules or atoms in a vacuum, with no ions, light or solvent", "equation": "the surface + CH₃F(g) → CH₃ (on 1 O) + F (on 1 W)", "notation": "A star marks an atom that is bound to the rest of the solid, a dot a dangling bond, and (g) one molecule or atom in the gas.", "surface": "bare monoclinic WO₃(001).", "molecules": ["CH₃F, fluoromethane"], "series": [{"series": "A molecule breaks one of its bonds on a bare surface (the surface: bare monoclinic WO₃(001))", "what_changes": "the etchant", "here": "CH₃F"}, {"series": "A molecule breaks one of its bonds on a bare surface (the etchant: CH₃F)", "what_changes": "the surface and its site", "here": "bare monoclinic WO₃(001)"}], "method": {"slab": "The slab was cut from the bulk crystal, with 4 layers of octahedra, of which the lowest 2 are held. Half of the outer W keep their upright O. Its back is bare and relaxed. For this record DFT relaxed all but the 64 held atoms of the slab's 128 (W₃₂O₉₆), in a periodic cell of 10.42 by 10.42 Å at 90° (1.08 nm²) that is 30 Å high.", "dft": "Plane-wave PAW DFT, with a cutoff of 570 eV (around which the plane waves fade out), a 2×2 mesh of k-points shifted from Γ by 0.5 and 0.5 of a step, Gaussian smearing of 0.01 eV and a dipole correction. Each gas is one molecule in a box, at the same cutoff. Structures were converged on r²SCAN+rVV10's own forces, to 0.03 eV/Å unless a doubt says otherwise, by our optimiser, in which a learned potential only chooses the next point. Each energy is then a single point with a search for lower electronic states, magnetic ones included. The values in HSE06-D3(BJ), rev-vdW-DF2, RPBE and ωB97M-V are such single points on r²SCAN+rVV10's structures, and not those methods' own minima or saddles. RPBE has no dispersion term, so can put a state that dispersion binds, as it does a large adsorbed molecule, far too high.", "search": "Paths were searched with the potential PET-MAD (PET-MAD-S 1.6, learned from r²SCAN without spin), with D3(BJ) added. From 9 choices of reacting atoms it relaxed 112 poses with the bonds half made, tried to climb from 16 of them to saddles, and drove the bonds from 10 other starts, and found 26 paths, repeats included. 5 of the lowest paths were then tried in DFT. The record gives one that runs downhill from the gas if there is one, and otherwise the lowest, preferring those without side reactions. Each saddle has a negative curvature in DFT, and was followed down on both sides. A lower path, or another reaction altogether, may exist. Any barrier between the gas and the path's start wasn't searched for in DFT. Beside those counts, a second search from 40 new starts, with another learned potential, offered DFT two further paths. The path that is given came from it. The lowest product was sought from poses of the whole gas, and then by 425 relaxations in another learned potential, with the fragments set down at random sites or as in like cases' products. DFT relaxed 4 of the forms that those searches gave. The times that are listed leave out those searches' runs on the potentials.", "zero_point_terms": "They are harmonic, from the vibrations of 13 atoms at and around the reacting bonds, with all the others held.", "warnings": "The optimiser's points go through the program's interface for dynamics, which can warn of a trajectory's energy whenever the search jumps to an unrelated structure. A real change of electronic state at a given structure shows against its single point, and is then listed as a doubt."}, "known_errors": ["This sort of step hasn't been checked against measurements. Where 17 saddles from the same search were set against experiments, mostly for small molecules on silicon and metals, r²SCAN+rVV10's energy from the gas was off by 0.38 eV on average (70% of their mean size), and too low in 16.", "In a random 44 steps with a whole barrier, a harder search from another seed moved that by a mean 0.04 eV (3%), and lowered no highest saddle by over 0.05 eV, but in two it found only a barrier 0.3 or 0.5 eV (5 or 48%) higher. Of eight with a partial or stray path, it lowered one by 1.05 eV (75% of those barriers' mean). Of 11 with no barrier, it gave a saddle in one. ", "Energies are electronic ones, extrapolated to no smearing, with no zero-point, thermal or entropy terms and no spin–orbit coupling. They hold for this slab and coverage, and the slab's size wasn't varied for this case.", "The usual search tries only some starts, at nearby pairs of sites, so for a dissociation it can miss a much easier route, such as an attack from another side or by a farther atom."], "doubts": ["The crystal's relaxed lattice is up to 2.5% from the measured one (Acta Cryst. B 25, 1420), and the slab's W planes lie 3 to 4% further apart than in that relaxed crystal."], "reacting_bonds": {"mechanism_searched": "One C–F bond parts. The halves were drawn towards open atoms of the surface, but are free to end anywhere, or to part further.", "site_and_mechanism": "with F drawn to W and C to O", "bonds_to_break": ["F133–C129"], "pairs_that_the_search_drew_together": ["W107–F133", "O128–C129"]}, "outcome": "One saddle was found on the path.", "values": [{"quantity": "barrier", "definition": "The energy of the saddle less that of the path's start.", "eV": {"r²SCAN+rVV10": 1.71, "HSE06-D3(BJ)": 2.17, "rev-vdW-DF2": 1.65, "RPBE": 1.95, "ωB97M-V": 1.92}, "agreement": "The slab's 4 methods with dispersion span 0.52 eV, or 30% of r²SCAN+rVV10's value.", "zero_point_term_to_add_eV": {"r²SCAN+rVV10": -0.02}}, {"quantity": "saddle's energy from the gas", "definition": "The energy of the saddle less that of the reactants apart. It's negative where the saddle lies below the gas's level.", "eV": {"r²SCAN+rVV10": 0.92, "HSE06-D3(BJ)": 1.54, "rev-vdW-DF2": 1.04, "RPBE": 1.96, "ωB97M-V": 1.16}, "agreement": "The slab's 4 methods with dispersion agree on the sign, and span 0.62 eV, or 67% of r²SCAN+rVV10's value. RPBE, without dispersion, has the same sign as r²SCAN+rVV10.", "zero_point_term_to_add_eV": {"r²SCAN+rVV10": 0.04}}, {"quantity": "reverse barrier", "definition": "The energy of the saddle less that of the path's end.", "eV": {"r²SCAN+rVV10": 1.78, "HSE06-D3(BJ)": 1.96, "rev-vdW-DF2": 1.71, "RPBE": 1.73, "ωB97M-V": 1.85}, "agreement": "The slab's 4 methods with dispersion span 0.25 eV, or 14% of r²SCAN+rVV10's value.", "zero_point_term_to_add_eV": {"r²SCAN+rVV10": -0.02}}, {"quantity": "adsorption energy", "definition": "The energy of the path's start less that of the reactants apart. It's negative where the gas binds, before it reacts. Only places near the reacting sites were searched.", "eV": {"r²SCAN+rVV10": -0.79, "HSE06-D3(BJ)": -0.63, "rev-vdW-DF2": -0.62, "RPBE": 0.01, "ωB97M-V": -0.76}, "agreement": "The slab's 4 methods with dispersion agree on the sign, and span 0.17 eV, or 22% of r²SCAN+rVV10's value.", "zero_point_term_to_add_eV": {"r²SCAN+rVV10": 0.06}}, {"quantity": "reaction energy", "definition": "The energy of the path's end less that of the reactants apart. It's negative where the step releases energy. The product is the minimum in which this path ends, and may not be the lowest.", "eV": {"r²SCAN+rVV10": -0.86, "HSE06-D3(BJ)": -0.42, "rev-vdW-DF2": -0.67, "RPBE": 0.23, "ωB97M-V": -0.69}, "agreement": "The slab's 4 methods with dispersion agree on the sign, and span 0.44 eV, or 51% of r²SCAN+rVV10's value. RPBE, without dispersion, has the opposite sign to r²SCAN+rVV10.", "zero_point_term_to_add_eV": {"r²SCAN+rVV10": 0.07}}], "rate_constants": {"about": "log₁₀ of rates in s⁻¹ over one saddle at one site, by harmonic transition-state theory. Each takes its method's energies, and r²SCAN+rVV10's quantum vibrations of the atoms that the zero-point terms cover, with those under 50 cm⁻¹ raised to that. The spread is that of the methods with dispersion. It isn't the whole error, since tunnelling, other paths, anharmonic motion and the other atoms' entropy are left out. None is given where a barrier is too low for the theory, or from a molecule that the method binds by under 3kT. They haven't been checked against measurements, and aren't rates of growth or etching.", "tables": [{"of": "From the gas over the saddle. It's for a free site and an ideal gas at 1 Torr, and holds while adsorbed molecules mostly desorb again. None is given where they would mostly fill the site.", "rates": [{"celsius": 25, "log10_per_second": {"r²SCAN+rVV10": null, "HSE06-D3(BJ)": -25.9, "rev-vdW-DF2": -17.5, "RPBE": -33.1, "ωB97M-V": null}}, {"celsius": 250, "log10_per_second": {"r²SCAN+rVV10": -8.5, "HSE06-D3(BJ)": -14.4, "rev-vdW-DF2": -9.6, "RPBE": -18.5, "ωB97M-V": -10.8}, "spread_in_decades": 5.9}, {"celsius": 600, "log10_per_second": {"r²SCAN+rVV10": -4.5, "HSE06-D3(BJ)": -8.1, "rev-vdW-DF2": -5.2, "RPBE": -10.5, "ωB97M-V": -5.9}, "spread_in_decades": 3.6}]}, {"of": "From the path's start over the saddle. The molecule can desorb instead, so this doesn't rank gases by how readily they react.", "rates": [{"celsius": 25, "log10_per_second": {"r²SCAN+rVV10": -17.0, "HSE06-D3(BJ)": -24.7, "rev-vdW-DF2": -16.0, "RPBE": null, "ωB97M-V": -20.5}, "spread_in_decades": 8.7}, {"celsius": 250, "log10_per_second": {"r²SCAN+rVV10": -4.7, "HSE06-D3(BJ)": -9.2, "rev-vdW-DF2": -4.2, "RPBE": null, "ωB97M-V": -6.8}, "spread_in_decades": 5.0}, {"celsius": 600, "log10_per_second": {"r²SCAN+rVV10": 1.8, "HSE06-D3(BJ)": -0.9, "rev-vdW-DF2": 2.1, "RPBE": null, "ωB97M-V": 0.6}, "spread_in_decades": 3.0}]}, {"of": "Backwards from the path's end over the saddle.", "rates": [{"celsius": 25, "log10_per_second": {"r²SCAN+rVV10": -17.7, "HSE06-D3(BJ)": -20.6, "rev-vdW-DF2": -16.5, "RPBE": -16.8, "ωB97M-V": -18.8}, "spread_in_decades": 4.1}, {"celsius": 250, "log10_per_second": {"r²SCAN+rVV10": -4.9, "HSE06-D3(BJ)": -6.5, "rev-vdW-DF2": -4.2, "RPBE": -4.4, "ωB97M-V": -5.5}, "spread_in_decades": 2.3}, {"celsius": 600, "log10_per_second": {"r²SCAN+rVV10": 2.0, "HSE06-D3(BJ)": 1.0, "rev-vdW-DF2": 2.4, "RPBE": 2.3, "ωB97M-V": 1.6}, "spread_in_decades": 1.4}]}]}, "notes": ["A separate search over sites and conformers found no product of this equation alone that lies more than 0.05 eV below this path's.", "HSE06-D3(BJ)'s values are less sure, since the program warned of the surface before the step, the path's start, the saddle and the path's end (dispersion reference change).", "D3's coefficients for W switch near these structures, by a step of about 0.15 eV for each such atom, so HSE06-D3(BJ)'s values, and any that build on them, are less sure."], "states": {"about": "All of these are r²SCAN+rVV10's, unless a key names another method. An atom's number is its place in the cell, and a bonded neighbour is any atom within about 1.3 times the sum of the covalent radii, which at a saddle can be a mere contact. Energies count from the surface before the step, with any arriving gas far away. An imaginary wavenumber is from DFT's curvature along a direction that the optimiser's model gave, so its size is a lower limit. Stiff vibrations are the harmonic ones above 1300 cm⁻¹, of the atoms around the reacting bonds alone. A slab's gap and edges are those of the whole thin slab at its k-points, surface states and underside included, so they aren't the material's own. Those points omit Γ, so they can overstate even the slab's gap, and serve only to compare states. Where a molecule has no bound empty level, its LUMO is a state of its box. The dipole is the whole cell's, and is positive where its positive end is on top.", "in_order": [{"state": "the surface before the step", "is": "a minimum", "bonded_neighbours_Å": {"W107": "O95 1.73, O101 1.85, O121 1.87, O105 1.90, O123 1.92", "O128": "W116 1.69"}, "bader_charges_e": {"W107": 3.13, "O128": -0.79}, "gap_eV": {"r²SCAN+rVV10": 2.05, "HSE06-D3(BJ)": 2.95}, "band_edges_from_the_vacuum_eV": {"r²SCAN+rVV10": {"highest_filled": -8.37, "lowest_empty": -6.32}, "HSE06-D3(BJ)": {"highest_filled": -9.12, "lowest_empty": -6.17}}, "dipole_e_Å": -0.01}, {"state": "the arriving gas", "is": "a molecule of CH₃F", "lengths_Å": {"F133–C129": 1.39}, "stiff_vibrations_per_cm": [1481, 1491, 1491, 3025, 3110, 3112], "bonded_neighbours_Å": {"C129": "H131 1.09, H132 1.09, H130 1.09, F133 1.39", "F133": "C129 1.39"}, "bader_charges_e": {"C129": 0.62, "F133": -0.67}, "homo_lumo_gap_eV": {"r²SCAN+rVV10": 8.36, "HSE06-D3(BJ)": 9.09}}, {"state": "the path's start", "is": "a minimum", "energy_eV": -0.79, "lengths_Å": {"F133–C129": 1.43, "W107–F133": 2.35, "O128–C129": 3.35}, "stiff_vibrations_per_cm": [1466, 1473, 1479, 3072, 3182, 3185], "bonded_neighbours_Å": {"W107": "O95 1.73, O101 1.85, O105 1.89, O121 1.89, O123 1.93, F133 2.35", "O128": "W116 1.69", "C129": "H131 1.09, H130 1.09, H132 1.09, F133 1.43", "F133": "C129 1.43, W107 2.35"}, "bader_charges_e": {"W107": 3.16, "O128": -0.83, "C129": 0.51, "F133": -0.68, "sum over the atoms from the gas": 0.03}, "gap_eV": {"r²SCAN+rVV10": 2.06, "HSE06-D3(BJ)": 2.96}, "dipole_e_Å": 0.38}, {"state": "the saddle", "is": "a saddle", "energy_eV": 0.92, "lengths_Å": {"F133–C129": 2.01, "W107–F133": 2.09, "O128–C129": 2.01}, "imaginary_wavenumber_per_cm": 596, "stiff_vibrations_per_cm": [1402, 1455, 3132, 3308, 3411], "bonded_neighbours_Å": {"W107": "O95 1.75, O101 1.85, O105 1.85, O123 1.95, O121 1.98, F133 2.09", "O128": "W116 1.75", "C129": "H130 1.07, H132 1.07, H131 1.08", "F133": "W107 2.09"}, "bader_charges_e": {"W107": 3.21, "O128": -0.87, "C129": 0.22, "F133": -0.67, "sum over the atoms from the gas": -0.03}, "gap_eV": {"r²SCAN+rVV10": 2.06, "HSE06-D3(BJ)": 2.96}, "dipole_e_Å": 0.33}, {"state": "the path's end", "is": "a minimum", "energy_eV": -0.86, "lengths_Å": {"F133–C129": 3.42, "W107–F133": 1.93, "O128–C129": 1.42}, "stiff_vibrations_per_cm": [1465, 1471, 1483, 3013, 3094, 3137], "bonded_neighbours_Å": {"W107": "O95 1.78, O105 1.83, O101 1.87, O123 1.95, O121 2.04, F133 1.93", "O128": "C129 1.42, W116 1.83", "C129": "H131 1.09, H130 1.09, H132 1.09, O128 1.42", "F133": "W107 1.93"}, "bader_charges_e": {"W107": 3.24, "O128": -1.06, "C129": 0.5, "F133": -0.68, "sum over the atoms from the gas": 0.01}, "gap_eV": {"r²SCAN+rVV10": 2.06, "HSE06-D3(BJ)": 2.96}, "dipole_e_Å": 0.22}]}, "structures": {"about": "Positions in Å of the reacting groups and the atoms that hold them, with the vacuum along +z. The minima and saddles are r²SCAN+rVV10's. The slab is periodic in its plane, so two bonded atoms may be printed a cell apart.", "the path's start": "O95 9.05 6.13 17.76; O101 10.86 7.31 19.50; O105 10.58 4.68 19.59; W107 9.42 6.16 19.45; W116 6.81 8.77 20.16; O121 8.29 7.56 20.02; O123 8.04 4.97 20.10; O128 6.55 8.68 21.83; C129 9.14 6.77 22.77; H130 9.28 7.84 22.64; H131 9.56 6.42 23.71; H132 8.10 6.48 22.64; F133 9.90 6.11 21.75", "the saddle": "O95 9.17 6.06 17.77; O101 10.93 7.29 19.48; O105 10.62 4.60 19.57; W107 9.52 6.09 19.48; W116 6.89 8.76 20.10; O121 8.31 7.63 19.80; O123 8.00 5.01 20.04; O128 6.82 8.50 21.83; C129 8.30 7.24 22.36; H130 8.93 8.00 21.95; H131 8.30 7.11 23.44; H132 7.73 6.55 21.78; F133 9.78 6.13 21.56", "the path's end": "O95 9.14 6.10 17.75; O101 10.94 7.30 19.40; O105 10.65 4.57 19.46; W107 9.56 6.04 19.49; W116 6.95 8.75 19.94; O121 8.31 7.61 19.84; O123 8.01 4.96 19.98; O128 6.62 8.47 21.72; C129 6.79 7.37 22.61; H130 7.78 6.94 22.46; H131 6.66 7.73 23.62; H132 6.03 6.61 22.38; F133 9.76 6.18 21.40"}, "run_times": ["search for the step's paths with the learned potential PET-MAD and D3(BJ) (133 atoms): 2,478 s on 16 vCPUs (AMD EPYC).", "starts for a second search with the learned potential PET-MAD and D3(BJ) (133 atoms): 693 s on 8 vCPUs (AMD EPYC).", "searches for saddles and their ends with a learned potential, and not DFT (133 atoms): 40 s on one shared H100.", "single points on a second search's paths with the learned potential PET-MAD and D3(BJ) (133 atoms): 175 s on 4 vCPUs (Intel Xeon).", "r²SCAN+rVV10 relaxation, with the learned potential PET-MAD choosing the steps, 8 runs (128 to 133 atoms): 145 to 510 s each on 16 vCPUs (AMD EPYC, AMD EPYC 9755, Intel Xeon, Intel Xeon 6975P-C).", "r²SCAN+rVV10 single point, with a search for lower electronic states, 11 runs (128 to 133 atoms): 346 to 715 s each on 16 vCPUs (AMD EPYC, AMD EPYC 9755, Intel Xeon, Intel Xeon 6975P-C, Intel Xeon Platinum 8488C).", "r²SCAN+rVV10 relaxation of a molecule in the DFT code, with the learned potential PET-MAD choosing the steps (5 atoms): 12 s on 8 vCPUs (AMD EPYC).", "r²SCAN+rVV10 single point of a molecule in the DFT code, with a search for lower electronic states (5 atoms): 22 s on 8 vCPUs (AMD EPYC).", "r²SCAN+rVV10 search for saddles and their ends in the DFT code, with the learned potential PET-MAD choosing the steps (133 atoms): 3,244 s on 16 vCPUs (AMD EPYC).", "rev-vdW-DF2 single point of a molecule in the DFT code, with a search for lower electronic states (5 atoms): 15 s on 8 vCPUs (AMD EPYC).", "RPBE single point of a molecule in the DFT code, with a search for lower electronic states (5 atoms): 9 s on 8 vCPUs (AMD EPYC).", "HSE06-D3(BJ) single point of a molecule in the DFT code, with a search for lower electronic states (5 atoms): 16 s on 8 vCPUs (AMD EPYC).", "ωB97M-V single point of a molecule in the DFT code, with a search for lower electronic states (5 atoms): 39 s on 8 vCPUs (AMD EPYC).", "rev-vdW-DF2 single point, with a search for lower electronic states (128 atoms): 134 s on 16 vCPUs (AMD EPYC 9R45).", "RPBE single point, with a search for lower electronic states (128 atoms): 326 s on 16 vCPUs (AMD EPYC).", "HSE06-D3(BJ) single point, with a search for lower electronic states (128 atoms): 2,404 s on 16 vCPUs (Intel Xeon).", "a run of the DFT code that needed more memory (128 atoms): 2,837 s on 16 vCPUs (Intel Xeon).", "ωB97M-V single point, with a search for lower electronic states (128 atoms): 95 s on one H100.", "rev-vdW-DF2 single points on 3 structures in the DFT code, with a search for lower electronic states (133 atoms): 575 s on 16 vCPUs (Intel Xeon).", "RPBE single points on 3 structures in the DFT code, with a search for lower electronic states (133 atoms): 666 s on 16 vCPUs (Intel Xeon).", "HSE06-D3(BJ) single points on 3 structures in the DFT code, with a search for lower electronic states (133 atoms): 112 s on one H100.", "ωB97M-V single points on 3 structures in the DFT code, with a search for lower electronic states (133 atoms): 350 s on one H100.", "r²SCAN+rVV10 force constants by finite differences in the DFT code, 4 runs (128 to 133 atoms): 991 to 3,087 s each on 16 vCPUs (AMD EPYC, Intel Xeon).", "r²SCAN+rVV10 force constants by finite differences in the DFT code (5 atoms): 70 s on 8 vCPUs (AMD EPYC)."]}